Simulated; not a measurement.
{"formula": "CsYSnCl6", "space_group": "P312", "property": "spin–orbit splittings at the band edges", "method": {"name": "r²SCAN with spin–orbit coupling", "program": "dft", "known_error": "In our tests on 11 semiconductors with no atom heavier than tellurium, r²SCAN's split-off energies were typically 5% under the measured ones (in Carrier and Wei, arXiv:cond-mat/0403409), while its gaps are usually too narrow, and its spin splittings have had only one test against measurement (Sakano et al., arXiv:1205.3005)."}, "notes": ["The bands, and so the gap, were made self-consistent with spin–orbit coupling, with no atom moved.", "Coordinates of k are in the reciprocal axes of the conventional cell.", "The remaining notes are on the crystal's structure and ground state.", "The gap of a halide in r²SCAN+rVV10 is typically 25 to 35% too narrow, by our tests.", "With spin–orbit coupling a gap in r²SCAN+rVV10 is usually too narrow, so it needn't be nearer the real one than the gap without."], "structure": {"cell": {"a": 7.229, "c": 7.199}, "sites": [["Cs", "1a", 0, 0, 0], ["Y", "1d", "1/3", "2/3", 0.5], ["Sn", "1f", "2/3", "1/3", 0.5], ["Cl", "6l", 0.0195, 0.3886, 0.2864]], "relaxed_in": "r²SCAN+rVV10", "starting_structure": "a calculated one from the Alexandria database"}, "values": {"r²SCAN_gap_without_the_coupling_eV": 4.23, "r²SCAN_gap_with_the_coupling_eV": 4.01, "valence_top_at": "near k = (0.67, −0.33, 0.33)", "conduction_bottom_at": "near k = (0.67, −0.33, 0.25)", "valence_spin_splitting_meV": 15, "conduction_spin_splitting_meV": 300}, "ground_state": {"method": "r²SCAN+rVV10", "program": "dft", "energy_above_hull_meV_per_atom": 62, "magnetic_order": "none"}, "notes_on_the_results": {"notes": ["Without the coupling, neither edge is a threefold level that lies clear of the other bands, so no split-off energy is given.", "Spins at the valence edge: the band's two branches lie 15 meV apart, with their spins along [0 0 1]. The edge is a valley away from the k-points at which time reversal makes them meet, so it has no linear coefficient.", "Spins at the conduction edge: the next level's spin isn't opposed to the edge's. The edge and the nearest level with an opposed spin lie 296 meV apart, with their spins along [0 0 1]. The edge is a valley away from the k-points at which time reversal makes them meet, so it has no linear coefficient. Of such points the band comes nearest to the edge at A, 122 meV higher, near which its branches part by 2αk, with α of 0.10 eV Å across [0 0 1] and under 0.05 along it."]}, "run_times": {"this_property": ["r²SCAN single point, 2 runs (9 atoms): 12 s (4×4×4 k-mesh) and 18 s (150 k-points) on 4 vCPUs (Intel Xeon).", "r²SCAN single point with band energies, 3 runs (9 atoms, 4×4×4 k-mesh): from 9 s (bands at 15 k-points) to 24 s (bands at 35 k-points) on 4 vCPUs, summing to 46 s.", "r²SCAN+SOC single point with band energies (9 atoms, 4×4×4 k-mesh, with a search for the band edges over many further k-points): 20 s on 16 vCPUs (AMD EPYC).", "Together these used 10 vCPU-minutes."]}}